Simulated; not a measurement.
{"formula": "ZrFe4Au", "space_group": "F-43m", "property": "magnetocrystalline anisotropy and orbital moments", "method": {"name": "r²SCAN with spin–orbit coupling, by second variation with a local stand-in for r²SCAN's exchange–correlation kernel in the spins' response", "program": "dft", "known_error": "We haven't tested its orbital moments against measurements."}, "notes": ["Orbital moments are means over a site's atoms, within atomic spheres, in second variation, and positive where parallel to the atom's spin.", "The finest k-mesh has 432 points, with 58 empty bands and a smearing of 0.1 eV.", "The remaining notes are on the crystal's structure and ground state.", "r²SCAN puts the magnetic metals Cr, Fe and Co too low in energy beside many of their compounds, so one that has been made can seem unstable, most of all where that element is among its competing phases.", "r²SCAN can give a metal moments that are too large, or that the real one lacks, and can choose the wrong order."], "structure": {"cell": {"a": 6.977}, "sites": [["Zr", "4a", 0, 0, 0], ["Fe", "16e", 0.6259, 0.6259, 0.6259], ["Au", "4c", 0.25, 0.25, 0.25]], "relaxed_in": "r²SCAN", "starting_structure": "a calculated one from the Alexandria database"}, "values": {"anisotropy_constant_MJ_per_m3": null, "spin_magnetisation_T": 1.26, "orbital_moments_μB": {"spins along a": {"Zr": -0.026, "Fe": 0.04, "Au": 0.048}}}, "ground_state": {"method": "r²SCAN", "program": "dft", "energy_above_hull_meV_per_atom": 69, "magnetic_order": "ferrimagnetic"}, "notes_on_the_results": {"notes": ["Spin–orbit coupling is added to the collinear state by second variation. In r²SCAN the spin moments within atomic spheres are Zr −0.61, Fe 2.64, Au 0.05 μB.", "The crystal and its order are cubic, so to second order in the coupling no direction is favoured. The fourth-order constant that is left isn't calculated. In a metal it is usually some hundredths of a MJ/m³, but can be much more where an atom has a large orbital moment."]}, "run_times": {"this_property": ["r²SCAN single point with force-theorem magnetic anisotropy (6 atoms, 432 k-points, spin-polarised): 40 s on 4 vCPUs (Intel Xeon)."]}}